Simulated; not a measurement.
{"formula": "SrAcON", "space_group": "P4/mmm", "property": "orbital make-up of the electronic states", "method": {"name": "r²SCAN, with Löwdin's projections of the states", "program": "our DFT code", "known_error": "In our tests on 61 crystals, our DFT code and VASP agreed within 0.05 eV on a centre and 1 point on a share nine times in ten, but another choice of orbitals often changes a share by 10 to 60% of itself, and typically moves a centre by 0.1 eV, or by 0.3 for an early metal's d and 0.7 for a metal's p."}, "notes": ["Our DFT code projects the states on free atoms' orbitals, made orthogonal by Löwdin's method, and our own script averages over energy, so counts and shares are approximate.", "A shell's centre is the mean energy of the middle 80% of its filled states, over all its element's atoms, and its marks are the means around their 10% and 90% points. Its count includes its share of the bonds, so a formally empty shell has one too.", "What a shell has below the lowest energy that is counted, as in the 2s bands of N, O and F, is left out, so its count can be short.", "Energies are from the valence-band top, and states are counted down to −12 eV. A shell may have gaps between its marks, so its centre is a mean and needn't be a level. Weight in a distant band can pull a mark far out, and the centre too.", "The shares of the highest filled and the lowest empty state are means over any states that are degenerate with them. Those within 0.3 eV can differ, since a flatter band nearby can outweigh that state.", "The rest of the states lies in shells that aren't named, such as most elements' outer s, or in no orbital, as between the atoms. Most metals' empty p shells aren't projected on, so their neighbours' counts and shares take in part of that weight.", "The empty d shell of Sr is projected on for the shares, and not for the counts.", "The d shells of Sr and Ac are wide enough to take in part of the neighbours' states, so their weight in the filled states can be too high.", "The f shell of Ac is empty in the free atom, so its count is mixed in from other states, and its weight in the filled states depends much on the projection.", "The values leave out spin–orbit coupling.", "The remaining notes are on the crystal's structure and ground state.", "With spin–orbit coupling a gap in r²SCAN is usually too narrow, so it needn't be nearer the real one than the gap without."], "caution": "The crystal's structure or ground state is in some doubt; see the notes after the results.", "structure": {"cell": {"a": 3.817, "c": 5.326}, "sites": [["Sr", "1a", 0, 0, 0], ["Ac", "1d", 0.5, 0.5, 0.5], ["O", "1c", 0.5, 0.5, 0], ["N", "1b", 0, 0, 0.5]], "relaxed_in": "r²SCAN", "starting_structure": "a calculated one from the Open Quantum Materials Database"}, "values": {"filled_shells": {"Ac 6d": {"electrons_per_atom": 1.4, "centre_eV": -2.51, "lower_mark_eV": -5.9, "upper_mark_eV": -1.1}, "Ac 5f": {"electrons_per_atom": 0.4, "centre_eV": -2.47, "lower_mark_eV": -8.2, "upper_mark_eV": -0.9}, "O 2p": {"electrons_per_atom": 5.1, "centre_eV": -3.49, "lower_mark_eV": -4.1, "upper_mark_eV": -2.8}, "N 2p": {"electrons_per_atom": 4.1, "centre_eV": -1.59, "lower_mark_eV": -2.5, "upper_mark_eV": -0.6}}, "shares_within_0.3_eV_of_the_valence_band_top_percent": {"N 2p": 78, "Sr 4d": 6, "Ac 6d": 3, "Ac 5f": 2, "the rest": 11}, "shares_within_0.3_eV_of_the_conduction_band_bottom_percent": {"Ac 6d": 62, "Sr 4d": 33, "N 2p": 2, "Ac 5f": 2}, "shares_of_the_highest_filled_state_percent": {"N 2p": 87, "Ac 5f": 3, "the rest": 10}, "shares_of_the_lowest_empty_state_percent": {"Ac 6d": 69, "Sr 4d": 30}}, "ground_state": {"method": "r²SCAN", "program": "our DFT code", "energy_above_hull_meV_per_atom": 32, "magnetic_order": "none"}, "notes_on_the_results": {"notes": ["The remaining notes are on the crystal's structure and ground state.", "In r²SCAN, a gap as narrow as this crystal's is often half the real one, or less."]}, "run_times": {"this_property": ["Our DFT code, r²SCAN single point with density of states, 2 runs (4 atoms, 384 k-points, 2,475-point k-mesh for the density of states): 24 s each on 4 vCPUs (Intel Xeon).", "Of these, the runs added for the analysis of the shells (methods run: r²SCAN) used 96 vCPU-seconds.", "Of these, the runs added for the analysis of the band edges (methods run: r²SCAN) used 96 vCPU-seconds.", "A calculation may also rest on runs that weren't added for it."]}}